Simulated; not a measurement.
{"formula": "K3BAs2", "space_group": "C2/c", "property": "lattice thermal conductivity", "of": {"temperature_K": 600}, "method": {"name": "the phonons' Boltzmann equation with three-phonon, four-phonon and isotope scattering, and wave-like tunnelling between branches, on forces from r²SCAN+rVV10", "program": "The DFT code, phono3py 4.13 and FourPhonon 1.3, with our own scripts for the force constants", "known_error": "In our tests near 300 K, some in PBEsol, crystals that were too anharmonic for this method or had imaginary modes came out at 0.3 to 4 times the measured value."}, "notes": ["The crystal is taken as perfectly ordered, and any mixing of its elements on one kind of site, as in a solid solution, would usually lower the conductivity, and greatly if their masses differ widely.", "An element's sites are numbered in the order in which the structure lists them.", "Wavevectors q are in the reciprocal axes of the conventional cell.", "The remaining notes are on the crystal's structure and ground state.", "The gap in r²SCAN+rVV10 is typically 20 to 30% too narrow, by our tests."], "caution": "Some of these results are doubtful; see the notes after them.", "values": {"conductivity_W_per_m_K": null}, "structure": {"cell": {"a": 9.483, "b": 8.987, "c": 9.194, "beta": 111.88}, "sites": [["K", "4e", 0, 0.1475, 0.25], ["K", "8f", 0.2025, 0.4467, 0.982], ["B", "4e", 0, 0.7838, 0.25], ["As", "8f", 0.1324, 0.2214, 0.6424]], "relaxed_in": "r²SCAN+rVV10", "starting_structure": "a calculated one from the Materials Project"}, "ground_state": {"method": "r²SCAN+rVV10", "program": "dft", "energy_above_hull_meV_per_atom": 0, "magnetic_order": "none"}, "notes_on_the_results": {"notes": ["The conductivity isn't settled, since in displacements as large as thermal motion's at 600 K the cubic forces are 33.2% of the harmonic ones, and we trust force constants of the lattice at rest only up to 30%. The fitted force constants give no imaginary phonon.", "Its phonons' widths are on average 12.7% of their frequencies, where we trust this perturbation theory only up to 8%. Without four-phonon scattering, whose calculated rates are unsure once they are so high, the mean width would be 7.0%. The solution itself came to 0.45 W/(m K), as a mean over directions. That and the figures below may be far off, and count as no values. In our tests, crystals that were too anharmonic mostly came out at 0.4 to 0.9 times their measured conductivities, but CuI at 4 times. The force constants were fitted to the forces in 118 randomly displaced supercells, with Born charges found by perturbation theory with r²SCAN.", "By direction, the solution came to 0.50 W/(m K) along a, 0.37 along b and 0.53 along c, and its principal values are 0.37, 0.43 and 0.55. The lowest lies along b.", "The heat capacity is 1.32 MJ/(m³ K). In displacements as large as classical thermal motion's, the cubic forces are 33% of the harmonic ones. The strongest bonds set that figure, which says little of a loosely held atom. Over all the modes, most of which carry little heat, the phonons' widths are on average 12.7% of their frequencies, and would be 7.0% without four-phonon scattering. Four-phonon collisions make 30% of the scattering of those that carry the heat.", "Half of the heat is carried by phonons below 28 cm⁻¹, and nine tenths below 78, in a spectrum that reaches 1027 and whose widest gap runs from 368 to 993. Half is carried by free paths of over 6.9 nm, in modes that hold 0.50% of the heat capacity. Half is carried by phonons that are faster than 2.2 km/s, and half by those that live longer than 2.8 ps. These medians follow whichever modes still carry the heat, so more scattering can raise them.", "By frequency, in steps of 20 cm⁻¹ from zero, the shares of the heat are 29, 42, 13, 7, 3 and 3%, with 3% above 120. By branch, counted from the lowest at each wavevector, the first 6 carry 19, 33, 25, 3, 2 and 2%, and the other 30 together 15%.", "These are the 8 modes with the largest shares of the heat on this mesh of 686 wavevectors, each with its number of equivalent wavevectors, its frequency, speed and lifetime, and their joint share: branch 2 at q = (0, 0, 1/7), ×2, 12 cm⁻¹, 3.1 km/s, 25 ps, 5.4%; branch 3 at q = (1/7, 0, −1/7), ×2, 27 cm⁻¹, 4.2 km/s, 7.6 ps, 3.1%; branch 3 at q = (0, 1/7, 0), ×2, 18 cm⁻¹, 3.4 km/s, 9.8 ps, 2.6%; branch 3 at q = (1/7, 1/7, 0), ×4, 26 cm⁻¹, 3.3 km/s, 5.5 ps, 2.4%; branch 2 at q = (1/7, 1/7, 0), ×4, 17 cm⁻¹, 2.8 km/s, 7.1 ps, 2.2%; branch 1 at q = (0, 1/7, 1/7), ×4, 15 cm⁻¹, 2.5 km/s, 9.1 ps, 2.2%; branch 3 at q = (0, 0, 1/7), ×2, 20 cm⁻¹, 3.6 km/s, 7.4 ps, 2.1%; branch 2 at q = (1/7, 0, 0), ×2, 14 cm⁻¹, 2.5 km/s, 15 ps, 2.1%. The modes nearest Γ also stand for the longer waves that the mesh misses, so their shares, and those of the lowest frequencies, depend on the mesh. The four-phonon rates are sampled at random, so the lifetime and share of a mode that is scattered mostly that way can be far off.", "It would be 28% higher without four-phonon scattering, the same with one isotope of each element, and the same by relaxation times. Tunnelling between modes gives 40% of it, or 0.18 W/(m K), which is left out of the shares of the heat above. Our own correction for the longest sound waves, which phono3py's mesh samples poorly, gives 9% of the conductivity. In grains of 100 nm, whose walls scatter every phonon, it is 0.41 W/(m K), or 91% as much. That includes 0.18 W/(m K) of tunnelling, which was calculated again with the walls' scattering added to the modes' widths. Of the heat in those grains, tunnelling aside, half is carried below 30 cm⁻¹ and nine tenths below 84, and the lowest three branches carry 75%. With tunnelling, the conductivity within such a grain is 0.46 W/(m K) along a, 0.34 along b and 0.48 along c. Tunnelling isn't calculated again for the mean values without four-phonon scattering and with one isotope of each element, but is held at 0.18 W/(m K).", "By the fitted force constants, the lowest optical mode at Γ is 56 cm⁻¹, with 76% of its kinetic energy on As and 23% on K (20% on K2); and the lowest mode of the waves that double the cell, at q = (1/2, 1/2, 1/2), is 36 cm⁻¹, with 65% of its kinetic energy on As and 33% on K (25% on K2). Under 40 cm⁻¹ the fit can be off by tens of cm⁻¹, and can hide a weak instability. A mode can be low because its atoms are heavy, so these shares needn't show which atom is held most loosely.", "At 600 K its phonons are strongly damped. Heat then also shifts their frequencies, which is left out, and can change the value by a third or more.", "A separate calculation of its harmonic spectrum, by frozen waves, found no imaginary mode at its own wavevectors."]}, "run_times": {"this_property": ["Drawing of randomly displaced supercells: 1 s on 4 vCPUs (Intel Xeon).", "r²SCAN+rVV10 single point, 122 runs: from 8 s (36 atoms, 6 k-points) to 36 s (60 atoms, 2×2×2 k-mesh) on 16 vCPUs (AMD EPYC), summing to 27 min.", "r²SCAN DFPT permittivity and Born charges with their ground state (12 atoms, 45 k-points, further k-points of its own for the field's response): 22 s on 16 vCPUs (AMD EPYC).", "phono3py and FourPhonon, phonon Boltzmann transport with three-phonon scattering and randomly sampled four-phonon processes, after a fit of force constants to given forces (12 atoms, 686 three-phonon q-points): 5.8 min on 16 vCPUs (AMD EPYC).", "Together these used 8.9 vCPU-hours."]}}